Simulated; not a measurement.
{"formula": "BiAlIrO6", "space_group": "P-31c", "property": "band gap and magnetic moments under pressure", "method": {"name": "r²SCAN, from cells of slightly less and more volume with the shape and atoms relaxed, at 0 K", "program": "dft", "known_error": "In our tests of r²SCAN on nine mostly stiff crystals without moments, the gap's dE/d ln V was on average 1.0 eV from the measured one and its dE/dP 7 meV per GPa, though a soft crystal's error per GPa can be many times that, and those tests say nothing of a magnet's slopes."}, "notes": ["The remaining notes are on the crystal's structure and ground state.", "The magnetic orders were compared without spin–orbit coupling, which is strong on Ir, and can change which is lowest.", "r²SCAN can choose the wrong magnetic order, or give one to a crystal that really has none."], "caution": "Some of these results are doubtful; see the notes after them.", "structure": {"cell": {"a": 5.059, "c": 9.834}, "sites": [["Bi", "2b", 0, 0, 0], ["Al", "2c", "1/3", "2/3", 0.25], ["Ir", "2d", "2/3", "1/3", 0.25], ["O", "12i", 0.0043, 0.3724, 0.1434]], "relaxed_in": "r²SCAN", "starting_structure": "a calculated one from the Alexandria database"}, "values": {"gap_slope_with_pressure_meV_per_GPa": null, "gap_slope_with_log_volume_eV": null, "least_direct_gap_slope_with_log_volume_eV": null, "log_moment_slope_with_log_volume": 1.1, "hydrostatic_bulk_modulus_GPa": 132}, "ground_state": {"method": "r²SCAN", "program": "dft", "energy_above_hull_meV_per_atom": 24, "band_gap_eV": 0.1, "band_gap_with_spin_orbit_eV": 0.0, "magnetic_order": "antiferromagnetic"}, "notes_on_the_results": {"notes": ["With 1% less and more volume (steps of 0.01 in ln V), and the shape and atoms relaxed, in the same magnetic order, the pressure changes by +1.32 and −1.31 GPa, which is a bulk modulus of 132 GPa. Each 1% of volume changes a by 0.20% and c by 0.61%.", "The r²SCAN gap falls under 0.05 eV, which counts as none, when squeezed, so no slope is given. From the squeezed cell to the stretched one, the conduction bands begin 0.030, 0.099 and 0.146 eV above the top of the valence bands.", "The integral of the spin density's size, which is 0.29 μB per atom, changes by −1.19% when squeezed and by +1.00% when stretched, so d ln m/d ln V is 1.10.", "Spin–orbit coupling closes the gap in r²SCAN, so these values, which leave it out, may be far off.", "The remaining notes are on the crystal's structure and ground state.", "Without a U, the gap in r²SCAN of a compound with moments on an open d shell can be several times too narrow."]}, "run_times": {"this_property": ["r²SCAN relaxation in a fixed cell, 7 runs (36 atoms, 90 k-points, spin-polarised): from 30 s (1 step) to 69 s (5 steps) on 16 vCPUs (AMD EPYC), summing to 6.1 min.", "r²SCAN single point with band energies, 2 runs (36 atoms, 90 k-points, spin-polarised): 67 s (bands at 121 k-points) and 72 s (bands at 190 k-points) on 16 vCPUs (AMD EPYC).", "Together these used 2.2 vCPU-hours."]}}